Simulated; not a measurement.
{"formula": "Na2La2PaSe6", "space_group": "C2/m", "property": "refractive index and optical absorption", "method": {"name": "r²SCAN+rVV10 by independent particles, moved to HSE06's gap, without excitons, local fields, phonons or spin–orbit coupling", "program": "dft", "known_error": "We have no test on magnets, and in our tests on 54 other crystals with direct gaps over 1.2 eV, it missed the refractive index measured below the gap by 3% on average."}, "notes": ["Spin–orbit coupling, which is left out, splits a partly filled f shell, and may change the gap and this spectrum markedly.", "The onsets share the error of HSE06's gap. We have no test on such magnets, and in our tests on four magnetic dioxides of actinides HSE06 missed the measured gap by 0.3 eV on average.", "Coordinates of k are in the reciprocal axes of the conventional cell.", "The remaining notes are on the crystal's structure and ground state.", "Few compounds of Pa have been made, so a missing competing phase is likelier than usual.", "A partly filled 5f shell has several states in r²SCAN, and a calculation can end in one that is up to 0.1 eV per atom above the lowest, with another gap and another ranking of the magnetic orders.", "r²SCAN puts the filled 5f levels of protactinium too high and the empty ones too low, so the real gap may be much wider than r²SCAN's.", "With spin–orbit coupling a gap in r²SCAN+rVV10 is usually too narrow, so it needn't be nearer the real one than the gap without.", "r²SCAN+rVV10 can choose the wrong magnetic order, or give one to a crystal that really has none."], "caution": "Some of these results are doubtful; see the notes after them.", "structure": {"cell": {"a": 7.527, "b": 12.883, "c": 7.193, "beta": 110.24}, "sites": [["Na", "4g", 0, 0.1695, 0], ["La", "4h", 0, 0.3352, 0.5], ["Pa", "2c", 0, 0, 0.5], ["Se", "4i", 0.236, 0, 0.2632], ["Se", "8j", 0.2372, 0.1618, 0.7365]], "relaxed_in": "r²SCAN+rVV10", "starting_structure": "a calculated one from the Alexandria database"}, "values": {"refractive_index_at_long_wavelengths": 2.28, "electronic_permittivity": 5.21, "refractive_index_at_589_nm": 2.54, "refractive_index_at_589_nm_by_polarisation": {"perpendicular to the ab plane": 2.29, "along b": 2.65, "along a": 2.67}, "birefringence_at_long_wavelengths": 0.184, "birefringence_at_589_nm": 0.377, "abbe_number": null, "onset_of_direct_absorption_at_1_per_μm_eV": 2.11, "onset_above_band_gap_eV": 0.05, "onset_of_direct_absorption_at_10_per_μm_eV": 4.2, "direct_absorption_at_589_nm_per_μm": 0.89, "efficiency_of_an_ideal_solar_cell_0.5_μm_thick_by_direct_absorption_percent": 15.7}, "ground_state": {"method": "r²SCAN+rVV10", "program": "dft", "energy_above_hull_meV_per_atom": 63, "magnetic_order": "ferromagnetic", "kind_of_order_is_decided_in_this_method": false}, "notes_on_the_results": {"notes": ["Every transition is moved up by 1.26 eV, which makes the least direct gap 2.06 eV, as in HSE06. That is also its band gap.", "The transition across r²SCAN+rVV10's least direct gap, at the zone-boundary point k = (0, 1, 0), is weak: its Kane energy 2|p|²/m is 0.04 eV, as a mean over polarisations. The first transition at that point whose mean Kane energy is 1 eV or more lies 2.22 eV higher.", "The polarisations' onsets lie close together: their spread, from where one reaches 1 per μm to where all do, is 0.06 eV.", "Up to 9 eV, the mean ε₂, smoothed by 0.1 eV, has peaks of 0.74 at 2.2 eV, 7.4 at 5.0 eV, 8.4 at 7.3 eV and 8.0 at 8.2 eV.", "Light of 589 nm lies above the direct gap, so the index there is the real part of a complex one, which we haven't tested and which can change fast with the wavelength. The mean index rises by 0.0139 from 656 to 486 nm, for an Abbe number of 111.4, which doesn't count, since the crystal absorbs at or near those wavelengths.", "Sunlight (AM1.5G) offers 13.4 mA/cm² above the band gap of 2.06 eV, of which a film 500 nm thick on a mirror, with no reflection at its front, absorbs 9.7. With only the radiative loss of a perfect absorber with that gap, a film's efficiency would be 15.7%. That is as uncertain as the absorption near the edge.", "The shift exceeds the gap that it corrects, so the strength of the absorption near the edge is uncertain. Where that absorption is strong, the index is uncertain too, even at long wavelengths. In a magnet one shift for all transitions is crude, and those within an ion's own shell, which colour many such crystals, are missing. With Pa, spin–orbit coupling could lower the edge by anything from almost nothing to about 1.2 eV, and no value from this spectrum is corrected for that. If p, d or f levels of Pa form a band edge, spin–orbit coupling mixes them, which can brighten a weak or forbidden transition, though not one that parity forbids. r²SCAN+rVV10 misplaces the f levels of La and Pa, so the transitions from or to them are unreliable.", "The remaining notes are on the crystal's structure and ground state.", "The ground state's moments on protactinium are the spins alone, without the orbital moments that spin–orbit coupling brings. The real moments on protactinium, and their order, may be quite different, or they may vanish.", "The magnetic order is undecided, since the lowest states are too close to rank with confidence. The spins lie 7.2 Å or more apart and hardly couple, so they would be paramagnetic at all but the lowest temperatures."]}, "run_times": {"this_property": ["HSE06 single point with band energies, 2 runs (11 atoms, 3×3×3 k-mesh, bands at 6 k-points, spin-polarised): 5.8 to 7.3 min each on 16 vCPUs (Intel Xeon).", "PBEsol+U single point, 2 runs (11 atoms, 8 k-points, spin-polarised): 30 s to 4.0 min each on 4 vCPUs (Intel Xeon).", "PBEsol+U search for the lowest filling of the orbitals (11 atoms, 8 k-points, spin-polarised, light settings): 4.1 min on 4 vCPUs (Intel Xeon).", "r²SCAN+rVV10 single point with independent-particle optics, 2 runs (11 atoms, 150 k-points, spin-polarised): 90 s (1 k-point for the optics, 54 empty bands) and 21 min (94 empty bands, k·p interpolation between the k-points) on 16 vCPUs (Intel Xeon).", "Together these used 10 vCPU-hours."]}}